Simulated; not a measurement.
{"formula": "Nb5Ga3", "space_group": "I4/mcm", "property": "an error bar on a formation energy", "method": {"name": "BEEF-vdW's ensemble, starting from the crystal as relaxed in r²SCAN", "program": "VASP 6.6.1", "settings": {"compare": "elements"}, "run_in": "BEEF-vdW", "as_run": ["Energies in BEEF-vdW, by VASP. Each spread is one standard deviation over its ensemble of functionals, with the structures and densities held.", "The crystal was relaxed again in BEEF-vdW, without spin, as its ground state had no moments, and its volume grew by 1.8%."], "by_quantity": ["formation energy: BEEF-vdW, with its ensemble's spread"], "in_general": "The crystal, its elements and competing phases are relaxed in BEEF-vdW, which has an ensemble of variants (Wellendorff et al., 2012). All variants are GGAs with the same dispersion, so their spread misses shared errors. Of our 124 nonmagnetic compounds, 65% had a measured enthalpy within one spread. BEEF-vdW's formation enthalpies averaged 0.18 eV per atom too shallow for insulators, 0.12 for carbides, nitrides and borides, and about right for intermetallics. VASP gives the energies, their parts, forces and stresses, and ASE makes the ensemble's members from the parts. Our own scripts step the structures to their minima, take differences between phases, and work out the members' spread and shares."}, "notes": ["Energies in BEEF-vdW, by VASP. Each spread is one standard deviation over its ensemble of functionals, with the structures and densities held.", "It wasn't set against any competing phase."], "values": {"formation_energy_in_BEEF-vdW_in_eV_per_atom": -0.314, "spread_of_the_formation_energy_over_BEEF-vdW's_ensemble_in_eV_per_atom": 0.099}, "structure": {"cell": {"a": 10.319, "c": 5.053}, "sites": [["Nb", "4b", 0, 0.5, 0.25], ["Nb", "16k", 0.0759, 0.2207, 0], ["Ga", "4a", 0, 0, 0.25], ["Ga", "8h", 0.1652, 0.6652, 0]], "relaxed_in": "r²SCAN", "starting_structure": "a calculated one from the Alexandria database"}, "notes_on_the_results": {"notes": ["The crystal was relaxed again in BEEF-vdW, without spin, as its ground state had no moments, and its volume grew by 1.8%.", "Formation energy: −0.314 eV per atom, with a spread of 0.099, from bcc Nb (space group Im-3m) and α-Ga (space group Cmce)."], "on_the_method": {"uncertainty_of_the_calculation": {"formation energy": "0.1 eV per atom"}}}, "run_times": {"this_calculation": ["VASP, BEEF-vdW single point, 2 runs (16 atoms): 38 s (24 k-points, light settings) and 1.9 min (160 k-points) on 32 vCPUs (AMD EPYC).", "The learned potential PET-OMat, finite-difference Hessian to precondition DFT's relaxation (16 atoms): 9 s on 4 vCPUs (Intel Xeon).", "VASP, BEEF-vdW relaxation (16 atoms, 81 k-points, 3 steps): 3.8 min on 32 vCPUs (AMD EPYC).", "VASP, BEEF-vdW single point with its error ensemble (16 atoms, 160 k-points): 2.7 min on 32 vCPUs (AMD EPYC).", "VASP, BEEF-vdW single point with its error ensemble, 2 runs: 22 s (1 atom, 19×19×19 k-mesh) and 2.6 min (4 atoms, 1,440 k-points) on 16 vCPUs.", "Together these used 5.6 vCPU-hours."]}}